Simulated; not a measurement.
{"step": "Hf(CH3NCH2)* → Hf* + CH3NCH2*", "face": "HfN(100)", "about": "Part of a network of reactions for the thermal atomic layer deposition of HfN on itself. The slab was cut from the crystal at rev-vdW-DF2's lattice (a = 4.529 Å), and is 6.9 Å thick, with its lowest 50% of atoms held and Hf and N outermost. In rev-vdW-DF2 it had the lowest surface energy of 6 endings with the film's own formula, of 6 low-index faces that aren't polar, each in its smallest cell. In rev-vdW-DF2's tests of this slab with Cl, CO and an adatom, a finer k-mesh than the energies' moved an energy of adsorption by up to 0.02 eV (1.1%), a wider cell (where the site was the same) by 0.01 eV (0.6%), and more held layers by 0.07 eV (3.0%), where the percentages are of those energies' mean size. Its low work function can bring the program's warning of density in the vacuum, but 7.5 Å more vacuum moved the energies of NH₃, NH₂ and Br by at most 0.001 eV (0.1% of their binding). Vibrations are taken on a rigid slab, so by the reduced mass the stretch of a bond to one of its N, other than H's, can be a quarter or more too low.", "method": "Plane-wave PAW DFT in our DFT code. rev-vdW-DF2 made the structures and vibrations, from starts that learned potentials proposed, and r²SCAN+rVV10, optB88-vdW and RPBE are single points on those structures. optB88-vdW is close kin to rev-vdW-DF2, so their agreement shows little, and RPBE has no dispersion, so it binds large fragments too weakly. A star marks what is adsorbed. Each fragment is alone in its cell on a clean face, where a film that grows is crowded and rough. Energies are electronic, with no zero-point energy unless they say so. The slab is Hf40N40, with its lowest 40 atoms held, in a cell of 1.03 nm² by 25 Å, with a dipole correction. Its k-mesh is 2×2 shifted for structures and 3×3 for energies, which are extrapolated from a Gaussian smearing of 0.2 eV. Each energy had a search for lower electronic states. rev-vdW-DF2's also tested for a magnet, and the other methods have spin only where it found one. Wavenumbers are with the slab held still, so by the reduced mass the stretch of a bond to one of its atoms is too low, by up to about half where that atom is much the lighter. Reactants and products are each at their lowest found, and apart, from runs that aren't among those timed here. Atoms count as bonded within 1.22 times the sum of their covalent radii plus 0.1 Å, and hollows of different stacking aren't told apart.", "search": "The learned potential PET-MAD began 18 scans and 40 guesses with the bonds half made, and refined the lowest, which it also tried at 24 other places. Another learned potential climbed from 32 copies of the lowest tops. DFT tried 3 of the lowest paths, and a lower one may exist. Moves between sites and conformers are taken to be faster than the step. One calculator jumped between all these structures, which is the likely cause of any warning on its trajectory's energy.", "known_errors": ["Against 15 barriers of small molecules on Ru, Rh, Ir and NiAl, derived from measurements (three are those of functionals that match molecular beams, one of them RPBE), the mean absolute error was 0.41 eV (46% of the mean size) in rev-vdW-DF2, 0.50 (55%) in r²SCAN+rVV10, 0.35 (39%) in optB88-vdW and 0.16 (18%) in RPBE. On average rev-vdW-DF2 put the 7 from the gas 0.56 eV (77%) too low, the 5 splittings on the surface 0.29 eV (31%) too low and the 3 recombinations 0.28 eV (22%) too high. In rev-vdW-DF2, 29 differences between them of over 0.2 eV (0.87 on average) were 58% off, and 86% had the right sign. So rev-vdW-DF2 missed our pass mark (0.2 eV and 25%, with differences under 50% off and 85% right in sign). RPBE met it. Trends between faces are barely tested. No measured case had a halogen, a precursor or a large ligand, or was on Mo or a silicide.", "In all 26 whole reactions that were checked against tabulated enthalpies (of metal halides, carbonyls and RuO₄), all four methods put the way from the gaseous precursor to the film too far uphill, by a mean 1.6 to 1.9 eV a molecule (47% to 57% of the mean size). Their spread doesn't show this error, and how it's shared among the steps is unknown.", "A random 162 steps were searched again on PET-MAD alone, about three times as hard and from another seed. In rev-vdW-DF2 its top was over 0.1 eV lower (about 14% of a typical barrier) in 24, and that much higher in 11. Only 10 of the lower ones were converged saddles that lead to the products, and those were at most 0.5 eV lower.", "As a test of the program alone, VASP made r²SCAN+rVV10 single points on the same structures for 1099 steps of smaller fragments without spin. Its barriers differed from our DFT code's by a mean 0.004 eV (0.6% of their mean size), and by at most 0.03."], "outcome": "The top is a saddle that was converged on DFT's forces, with a negative curvature along its mode. DFT relaxations from its two sides gave the structures before and after it. Those could stop at 0.05 eV/Å, so either may be a shelf and no true minimum.", "top_above_the_reactants_eV": {"rev-vdW-DF2": 1.67, "r²SCAN+rVV10": 1.53, "optB88-vdW": 1.56, "RPBE": 1.55, "range": "0.14 eV, 9% of their mean size (0.14 eV without RPBE)"}, "reaction_energy_eV": {"rev-vdW-DF2": 1.23, "r²SCAN+rVV10": 1.04, "optB88-vdW": 1.09, "RPBE": 0.92, "range": "0.31 eV, 29% of their mean size (0.19 eV without RPBE)", "signs": "agree"}, "rates": {"about": "By transition-state theory, at kT/h over the highest in free energy of the top and the two sides, with no tunnelling, diffusion or count of equivalent paths. Where two fragments meet, a constant is per site, and is to be multiplied by both coverages. The adsorbate's atoms vibrate harmonically on a rigid slab, with imaginary modes and those under 50 cm⁻¹ raised to that, which understates the entropy of what is loosely bound.", "°C": [200, 300, 400], "forward": {"rev-vdW-DF2_zero_point_change_to_the_top_eV": -0.03, "rev-vdW-DF2_prefactor_over_the_top_at_300_°C_per_s": "8.2e+12", "log10_rate_constant_per_s": {"rev-vdW-DF2": [-4.6, -1.5, 0.6], "r²SCAN+rVV10": [-3.1, -0.3, 1.7], "optB88-vdW": [-3.4, -0.5, 1.5], "RPBE": [-3.3, -0.5, 1.6], "range": [1.5, 1.2, 1.1], "range_without_RPBE": [1.5, 1.2, 1.1]}}, "backward": {"rev-vdW-DF2_zero_point_change_to_the_top_eV": -0.01, "rev-vdW-DF2_prefactor_over_the_top_at_300_°C_per_s": "2.1e+12", "log10_rate_constant_per_s": {"rev-vdW-DF2": [7.7, 8.5, 9.1], "r²SCAN+rVV10": [7.2, 8.1, 8.8], "optB88-vdW": [7.4, 8.3, 8.9], "RPBE": [5.7, 6.9, 7.7], "range": [2.0, 1.6, 1.4], "range_without_RPBE": [0.5, 0.4, 0.3]}}}, "in_rev-vdW-DF2": {"apart": {"Hf(CH3NCH2)*": "Hf to 4 Hf and 1 N; C to 1 Hf; N to 1 Hf", "Hf*": "Hf to 4 Hf and 1 N", "CH3NCH2*": "C to 1 Hf; N to 1 Hf"}, "along_the_path": {"before": {"eV_against_the_top_on_the_structures_mesh": -0.99, "parting_Hf1–C2_Å": 2.21, "bonded": "Hf to 4 Hf and 1 N; C to 1 Hf; N to 2 Hf"}, "top": {"eV_against_the_top_on_the_structures_mesh": 0.0, "parting_Hf1–C2_Å": 3.99, "bonded": "Hf to 4 Hf and 1 N; C to 2 Hf; N to 2 Hf"}, "after": {"eV_against_the_top_on_the_structures_mesh": -0.46, "parting_Hf1–C2_Å": 5.53, "bonded": "Hf to 4 Hf and 1 N; C to 2 Hf; N to 1 Hf"}}, "at_the_top": {"bonds_to_the_slab_Å": {"Hf1–N(s)": [2.09], "Hf1–Hf(s)": [3.02, 3.07, 3.08, 3.1], "C2–Hf(s)": [2.42, 2.58], "N5–Hf(s)": [2.11, 2.82]}, "own_bonds_Å": {"C2–H3": 1.12, "C2–H4": 1.11, "C2–N5": 1.46, "N5–C6": 1.45, "C6–H7": 1.11, "C6–H8": 1.11, "C6–H9": 1.1}, "bader_charge_e": -0.89, "bader_charges_e": {"Hf1": 0.22, "C2": -0.12, "H3": -0.07, "H4": -0.04, "N5": -1.18, "C6": 0.36, "H7": -0.02, "H8": -0.02, "H9": -0.03}, "work_function_eV": {"clean": 2.87, "with_it": 2.92}, "d_band_centre_of_the_bonded_atoms_when_clean_eV": 1.44, "moment_of_the_cell_μB": 1.32, "largest_move_of_a_slab_atom_Å": 0.31, "wavenumbers_cm-1": "100i 69 72 87 138 144 201 252 271 373 457 569 822 994 1069 1108 1136 1161 1370 1389 1420 1449 2672 2845 2875 2881 2934", "structure_Å": "Hf1 0.00 0.00 2.02; C2 -2.53 -3.08 2.07; H3 -1.50 -3.46 2.29; H4 -2.80 -2.35 2.86; N5 -3.52 -4.15 1.95; C6 -4.14 -4.64 3.16; H7 -3.43 -5.21 3.79; H8 -4.54 -3.82 3.79; H9 -4.98 -5.31 2.91; Hf(s) 1.00 1.96 -0.05; Hf(s) 2.00 -1.12 -0.04; Hf(s) -2.08 0.96 -0.03; Hf(s) -1.14 -2.16 0.10; N(s) -0.05 -0.11 -0.06; Hf(s) -4.00 -3.15 0.15; Hf(s) -3.08 -6.09 -0.05"}}, "run_times": ["a search for a fragment's poses with the learned potential PET-MAD (89 atoms): 580 s on 16 vCPUs (Intel Xeon).", "a search for a step's saddles with the learned potential PET-MAD (89 atoms): 1,566 s on 16 vCPUs (AMD EPYC).", "rev-vdW-DF2 search for a saddle and its ends in our DFT code, with the learned potential PET-MAD choosing the steps (89 atoms): 3,145 s on 16 vCPUs (AMD EPYC).", "rev-vdW-DF2 relaxation of a slab in our DFT code (80 atoms): 41 s on 16 vCPUs (AMD EPYC).", "rev-vdW-DF2 single point on a slab in our DFT code, with a search for lower electronic states, 3 runs (80 to 89 atoms): 50 to 996 s each on 16 vCPUs (AMD EPYC, Intel Xeon).", "r²SCAN+rVV10 single point on a slab in our DFT code, with a search for lower electronic states, 2 runs (80 to 89 atoms): 185 to 1,490 s each on 16 vCPUs (AMD EPYC).", "optB88-vdW single point on a slab in our DFT code, with a search for lower electronic states, 2 runs (80 to 89 atoms): 68 to 1,786 s each on 16 vCPUs (AMD EPYC, Intel Xeon).", "RPBE single point on a slab in our DFT code, with a search for lower electronic states, 2 runs (80 to 89 atoms): 60 to 420 s each on 16 vCPUs (AMD EPYC).", "searches for saddles and their ends with a learned potential, and not DFT (89 atoms): 28 s on one shared H100.", "rev-vdW-DF2 force constants of an adsorbate by finite differences in our DFT code, 2 runs (89 atoms): 1,449 to 1,552 s each on 16 vCPUs (Intel Xeon)."]}